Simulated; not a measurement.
{"formula": "C12H16Cl4N2Pd", "space_group": "C2/m", "property": "orbital make-up of the electronic states", "method": {"name": "r²SCAN+rVV10, with Löwdin's projections of the states", "program": "our DFT code", "known_error": "In our tests on 61 crystals, our DFT code and VASP agreed within 0.05 eV on a centre and 1 point on a share nine times in ten, but another choice of orbitals often changes a share by 10 to 60% of itself, and typically moves a centre by 0.1 eV, or by 0.3 for an early metal's d and 0.7 for a metal's p."}, "notes": ["Our DFT code projects the states on free atoms' orbitals, made orthogonal by Löwdin's method, and our own script averages over energy, so counts and shares are approximate.", "A shell's centre is the mean energy of the middle 80% of its filled states, over all its element's atoms, and its marks are the means around their 10% and 90% points. Its count includes its share of the bonds, so a formally empty shell has one too.", "Energies are from the valence-band top, and states are counted down to −12 eV. A shell may have gaps between its marks, so its centre is a mean and needn't be a level. Weight in a distant band can pull a mark far out, and the centre too.", "The shares of the highest filled and the lowest empty state are means over any states that are degenerate with them. Those within 0.3 eV can differ, since a flatter band nearby can outweigh that state.", "The rest of the states lies in shells that aren't named, such as most elements' outer s, or in no orbital, as between the atoms. Most metals' empty p shells aren't projected on, so their neighbours' counts and shares take in part of that weight.", "The remaining notes are on the crystal's structure and ground state.", "In a crystal of molecules, the gap in r²SCAN+rVV10 was typically 35 to 45% narrower than by G₀W₀ in our tests."], "caution": "Some of these results are doubtful; see the notes after them.", "structure": {"cell": {"a": 10.299, "b": 11.233, "c": 7.251, "beta": 110.69}, "sites": [["N", "4i", 0.2056, 0, 0.6504], ["H", "4i", 0.1494, 0, 0.5014], ["H", "4i", 0.3455, 0, 0.3321], ["H", "8j", 0.0119, 0.4202, 0.6867], ["H", "8j", 0.1506, 0.3084, 0.9849], ["H", "8j", 0.2095, 0.1834, 0.6532], ["Pd", "2a", 0, 0, 0], ["C", "4i", 0.353, 0, 0.0464], ["C", "4i", 0.425, 0, 0.2637], ["C", "8j", 0.1831, 0.3932, 0.0578], ["C", "8j", 0.2418, 0.1046, 0.7433], ["Cl", "8j", 0.0745, 0.145, 0.2427]], "relaxed_in": "r²SCAN+rVV10", "starting_structure": "a measured one from the Crystallography Open Database"}, "values": {"filled_shells": {"N 2p": {"electrons_per_atom": 3.4, "centre_eV": -7.27, "lower_mark_eV": -11.3, "upper_mark_eV": -2.9}, "H 1s": {"electrons_per_atom": 0.6, "centre_eV": -6.23, "lower_mark_eV": -10.5, "upper_mark_eV": -3.8}, "Pd 4d": {"electrons_per_atom": 8.8, "centre_eV": -1.29, "lower_mark_eV": -4.0, "upper_mark_eV": 0.0}, "C 2p": {"electrons_per_atom": 2.8, "centre_eV": -5.44, "lower_mark_eV": -9.6, "upper_mark_eV": -2.2}, "Cl 3p": {"electrons_per_atom": 5.5, "centre_eV": -2.0, "lower_mark_eV": -3.9, "upper_mark_eV": -0.5}}, "shares_within_0.3_eV_of_the_valence_band_top_percent": {"Pd 4d": 64, "Cl 3p": 30, "C 2p": 1, "the rest": 4}, "shares_within_0.3_eV_of_the_conduction_band_bottom_percent": {"Cl 3p": 46, "Pd 4d": 44, "C 2p": 2, "H 1s": 1, "the rest": 6}, "shares_of_the_highest_filled_state_percent": {"Pd 4d": 56, "Cl 3p": 42, "C 2p": 1, "the rest": 1}, "shares_of_the_lowest_empty_state_percent": {"Cl 3p": 44, "Pd 4d": 44, "C 2p": 3, "H 1s": 1, "N 2p": 1, "the rest": 7}}, "ground_state": {"method": "r²SCAN+rVV10", "program": "our DFT code", "energy_above_hull_meV_per_atom": 138, "magnetic_order": "none"}, "notes_on_the_results": {"notes": ["What a shell has below the lowest energy that is counted, as in the 2s bands of N, O and F, is left out, so its count can be short. That limit may run through a band here, so the marks and centres of N 2p and H 1s may depend on it."]}, "run_times": {"this_property": ["Our DFT code, r²SCAN+rVV10 single point with density of states (35 atoms, 4×4×4 k-mesh, 8×8×8 k-mesh for the density of states): 45 s on 16 vCPUs (AMD EPYC)."]}}